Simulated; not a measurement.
{"material": "amorphous SiO₂/largely crystalline HfO₂ with an oxide layer of Sc, at 3.6×10¹⁴ cations/cm²", "family": "thinner and thicker dipole layers between amorphous silica and largely crystalline hafnia", "design": {"dopant": "Sc", "codopant": null, "share": 50, "cations": 4}, "added_cations_1e14_per_cm2": {"Sc": 3.63}, "method": "Learned potentials made this structure. NEP89 quenched the two films, and PET-MAD relaxed them, and then, with every mass set to 25 u, melted the middle of the stack at 5000 K, held it at 3200 K for 4.5 ps, cooled it to 1400 K in 9 ps and then to 100 K, and relaxed it. r²SCAN at 500 eV (PAW, Γ point, dipole correction) then relaxed it for up to 12 steps, towards 0.12 eV/Å. Atoms tagged 0 stayed where the potentials put them, and those tagged 2 moved as one body. The undoped stacks' and crystalline oxides' values were calculated beforehand in the DFT code, with the same PAW files. A threshold shift is the vacuum step of a blank, which is the same stack with a layer of HfO₂, less this stack's. The blank's layer has as many cations as this one. What HSE06 adds to the blank is taken from a blank with eight. No cell was tested for whether bonds still join the silica to the hafnia.", "check_against_measurements": "At this dose the method failed its check. With La, Al and Y, mean shifts from the blank were 0.165 V off, where predicting no shift gives 0.166, though the three came out in the measured order. From the stack with no layer, which wasn't the check's zero, they were 0.05 V off. The measured values were interpolated or scaled from other doses, and the other elements and quantities are unchecked at this one. Measured with Sc alone, in other stacks: −0.05 V for a whole film of its oxide, with fixed charge taken out (Adachi et al., ECS Transactions 11(4), 157, 2007).", "limits": "There is no silicon channel, gate metal or fixed charge, and the layer was put at the interface by hand. The potentials have no explicit long-range electrostatics. PET-MAD's energies favour large dipoles more than r²SCAN's do, so it probably exaggerates differences between layers. The slab's free faces can set its gap. The melt's height is fixed by an assumed volume for each oxide, which the added thickness mostly repeats.", "note": "This is one small glass. Its step scatters from glass to glass by 0.6 to 1.2 V, depending on the layer, so only the mean of many is a prediction. A state's shares are as the DFT code divides it among the atoms, and another division would give other shares.", "zero_of_the_shifts": "The blank only adds HfO₂ to HfO₂, which should shift nothing, yet its vacuum step lies 0.21 ± 0.05 V from that of the stack with no layer, for an unknown cause. So the zero of these shifts is unsure by about that much, and those from the blank were mostly more negative than the measured ones. This layer's mean shift is negative from the blank and positive from the stack with no layer, so the calculation doesn't show which way it moves a threshold.", "threshold_shift_of_all_cells_V": {"mean": -0.007, "standard_error": 0.067, "cells": 128, "mean_from_the_stack_with_no_layer": 0.206}, "r2SCAN": {"vacuum_step_hafnia_less_silica_eV": -0.189, "slab_gap_eV": 3.989, "highest_filled_state_shares": {"Si": 0.0, "O": 0.95, "Hf": 0.05, "Sc": 0.0}, "lowest_empty_state_shares": {"Si": 0.06, "O": 0.35, "Hf": 0.02, "Sc": 0.56}, "threshold_shift_V": -0.499, "largest_force_left_eV_per_angstrom": 0.093, "dopants": {"Sc": {"effective_coordination_number": 4.52, "oxygen_bond_angstrom": 2.042, "share_of_its_oxygens_on_Si": 0.5, "share_of_its_oxygens_on_Hf": 0.57}}, "Si_O_Si_bridges": 44, "oxygens_on_one_Si": 8, "O_O_bonds": 0}, "structure_from_the_learned_potentials": {"cell_angstrom": [10.5, 10.5, 28.0], "elements": "Si O O O O O O O O O Si O Si O O Si Si Si O O O O Si O O O O O Si O O Si O O O Si Si O O O O O O O O Si O Si O O Si Si Si O Si Si Si Si O O Si O O Si O O O Si O O Si O O O Hf Hf Hf O O Hf Hf O O O O Hf O O O Hf O O Hf O O O Hf O O Hf Hf Hf O Hf O O O O Hf O Hf O O O Hf Hf O O O O Hf O Hf O Hf O O O O Hf O O O O O O O Hf O O O O Hf Hf Sc Sc Sc O O O O O O Sc", "tags": "1011111110001011000010010010010011111100010010001011111110001100110001112112111111112222111212121212212112212222211121222121221212221121112112221111111111", "positions_angstrom": [[6.831, 4.133, 11.505], [1.604, 3.578, 8.753], [9.034, 1.358, 10.04], [0.822, 3.046, 11.344], [7.496, 5.491, 12.124], [7.977, 9.554, 9.775], [7.355, 0.363, 11.897], [6.162, 4.576, 10.088], [5.436, 9.42, 10.715], [5.848, 6.997, 9.116], [1.526, 3.075, 7.22], [8.261, 9.441, 5.489], [8.541, 1.455, 11.598], [1.726, 1.472, 7.155], [9.777, 7.019, 12.005], [0.457, 8.136, 11.906], [8.939, 3.014, 6.135], [4.393, 4.19, 7.162], [9.164, 0.213, 7.612], [5.529, 4.785, 6.104], [4.717, 1.351, 10.517], [5.599, 0.946, 6.318], [9.341, 0.075, 5.994], [0.249, 9.141, 13.138], [7.541, 5.536, 7.673], [2.897, 3.779, 6.556], [3.418, 2.15, 12.841], [0.413, 10.182, 5.732], [8.28, 0.438, 8.932], [1.91, 6.617, 14.643], [4.138, 5.215, 8.395], [7.196, 8.347, 6.121], [1.562, 5.415, 10.557], [7.385, 8.134, 11.892], [2.827, 10.077, 10.23], [10.448, 0.093, 13.811], [1.785, 9.05, 9.499], [5.457, 3.476, 12.216], [1.435, 9.415, 7.972], [3.192, 10.084, 6.084], [8.231, 4.339, 5.432], [9.716, 1.1, 12.68], [5.116, 2.912, 7.858], [6.744, 0.899, 8.647], [8.354, 6.665, 9.885], [7.1, 5.345, 6.114], [7.702, 2.66, 7.159], [7.386, 6.855, 8.617], [2.508, 7.599, 9.441], [7.171, 6.848, 5.433], [1.75, 3.826, 10.326], [5.037, 5.698, 9.646], [4.191, 2.511, 11.49], [7.928, 2.965, 11.679], [4.396, 10.368, 9.913], [8.257, 6.816, 11.496], [7.014, 9.488, 11.081], [1.708, 10.411, 6.716], [7.702, 8.119, 7.65], [9.097, 1.572, 5.343], [2.414, 5.255, 15.275], [3.718, 7.55, 16.897], [4.488, 10.1, 8.313], [6.295, 1.896, 7.456], [0.464, 8.929, 10.463], [3.361, 1.485, 17.115], [5.653, 8.899, 6.139], [4.717, 10.113, 6.704], [10.487, 3.394, 6.646], [3.344, 3.538, 10.606], [2.564, 6.641, 10.747], [4.111, 6.157, 10.909], [4.611, 6.003, 22.656], [0.999, 5.998, 18.988], [5.021, 5.848, 17.42], [6.05, 9.506, 21.13], [9.543, 2.395, 16.492], [8.83, 2.469, 18.756], [1.097, 7.697, 16.967], [7.549, 0.867, 18.512], [2.409, 7.791, 18.569], [7.646, 1.934, 16.594], [6.252, 2.56, 18.992], [6.308, 5.974, 19.012], [2.169, 6.005, 22.605], [0.799, 2.505, 21.125], [9.862, 9.504, 22.656], [4.935, 0.756, 20.839], [4.197, 9.638, 15.336], [5.396, 2.517, 17.029], [9.338, 4.34, 17.01], [10.184, 7.755, 20.842], [5.025, 9.273, 17.27], [4.936, 7.754, 20.843], [1.415, 0.804, 13.969], [10.185, 4.256, 20.84], [10.314, 9.443, 16.95], [2.169, 2.505, 22.598], [6.246, 7.628, 17.04], [8.716, 4.253, 22.234], [6.053, 2.504, 21.135], [7.786, 4.212, 18.535], [9.862, 6.004, 22.656], [7.681, 7.793, 18.473], [3.493, 9.537, 18.562], [4.935, 4.253, 20.842], [2.211, 0.752, 20.643], [5.858, 0.558, 17.296], [0.8, 6.005, 21.13], [2.169, 9.508, 22.603], [3.463, 4.252, 22.231], [7.42, 2.507, 22.612], [7.463, 4.25, 20.649], [4.1, 3.916, 17.785], [2.368, 4.355, 18.577], [10.244, 6.089, 17.362], [7.463, 0.76, 20.65], [1.468, 2.588, 18.984], [7.462, 7.754, 20.648], [4.61, 9.504, 22.654], [3.463, 0.753, 22.228], [9.1, 7.667, 16.865], [6.05, 6.003, 21.132], [3.551, 6.088, 18.859], [3.464, 7.753, 22.232], [7.42, 9.508, 22.603], [6.305, 9.352, 19.027], [2.213, 4.256, 20.644], [0.938, 9.411, 18.934], [8.714, 7.754, 22.232], [9.864, 2.503, 22.654], [10.184, 0.754, 20.838], [9.659, 10.329, 15.185], [1.607, 4.912, 16.677], [4.611, 2.502, 22.657], [1.79, 9.976, 16.251], [8.699, 9.707, 18.227], [2.001, 0.695, 18.359], [7.42, 6.006, 22.605], [6.444, 4.373, 16.946], [8.817, 6.04, 18.805], [2.212, 7.754, 20.648], [0.8, 9.505, 21.128], [8.716, 0.754, 22.233], [3.16, 0.812, 15.222], [2.572, 8.295, 15.448], [4.327, 3.694, 14.019], [0.188, 0.983, 17.399], [1.957, 7.487, 12.002], [4.08, 5.24, 15.437], [2.301, 4.011, 14.22], [10.201, 2.862, 14.719], [4.818, 2.255, 15.116], [1.016, 2.698, 13.287]]}, "structure_after_r2SCAN": {"cell_angstrom": [10.5, 10.5, 28.0], "elements": "Si O O O O O O O O O Si O Si O O Si Si Si O O O O Si O O O O O Si O O Si O O O Si Si O O O O O O O O Si O Si O O Si Si Si O Si Si Si Si O O Si O O Si O O O Si O O Si O O O Hf Hf Hf O O Hf Hf O O O O Hf O O O Hf O O Hf O O O Hf O O Hf Hf Hf O Hf O O O O Hf O Hf O O O Hf Hf O O O O Hf O Hf O Hf O O O O Hf O O O O O O O Hf O O O O Hf Hf Sc Sc Sc O O O O O O Sc", "tags": "1011111110001011000010010010010011111100010010001011111110001100110001112112111111112222111212121212212112212222211121222121221212221121112112221111111111", "positions_angstrom": [[6.811, 4.174, 11.515], [1.604, 3.578, 8.753], [9.021, 1.381, 10.023], [0.77, 3.181, 11.349], [7.502, 5.527, 12.116], [7.975, 9.561, 9.774], [7.338, 0.39, 11.876], [6.164, 4.59, 10.081], [5.418, 9.462, 10.702], [5.848, 6.997, 9.116], [1.526, 3.075, 7.22], [8.261, 9.441, 5.489], [8.509, 1.493, 11.575], [1.726, 1.472, 7.155], [9.77, 7.093, 12.027], [0.48, 8.18, 11.908], [8.939, 3.014, 6.135], [4.393, 4.19, 7.162], [9.164, 0.213, 7.612], [5.529, 4.785, 6.104], [4.693, 1.403, 10.57], [5.599, 0.946, 6.318], [9.341, 0.075, 5.994], [0.336, 9.257, 13.086], [7.541, 5.536, 7.673], [2.897, 3.779, 6.556], [3.346, 2.321, 12.879], [0.413, 10.182, 5.732], [8.28, 0.438, 8.932], [1.75, 6.882, 14.645], [4.138, 5.215, 8.395], [7.196, 8.347, 6.121], [1.577, 5.491, 10.45], [7.357, 8.156, 11.876], [2.805, 10.169, 10.212], [10.428, 0.183, 13.775], [1.805, 9.092, 9.501], [5.428, 3.559, 12.231], [1.435, 9.415, 7.972], [3.192, 10.084, 6.084], [8.231, 4.339, 5.432], [9.682, 1.174, 12.655], [5.116, 2.912, 7.858], [6.744, 0.899, 8.647], [8.36, 6.685, 9.885], [7.1, 5.345, 6.114], [7.702, 2.66, 7.159], [7.386, 6.855, 8.617], [2.6, 7.682, 9.449], [7.171, 6.848, 5.433], [1.737, 3.887, 10.316], [5.034, 5.702, 9.647], [4.157, 2.584, 11.532], [7.892, 2.995, 11.65], [4.385, 10.429, 9.916], [8.258, 6.857, 11.498], [6.995, 9.514, 11.072], [1.708, 10.411, 6.716], [7.702, 8.119, 7.65], [9.097, 1.572, 5.343], [2.246, 5.508, 15.262], [3.547, 7.843, 16.911], [4.488, 10.1, 8.313], [6.295, 1.896, 7.456], [0.48, 8.928, 10.441], [3.244, 1.752, 17.161], [5.653, 8.899, 6.139], [4.717, 10.113, 6.704], [10.487, 3.394, 6.646], [3.325, 3.585, 10.601], [2.587, 6.69, 10.725], [4.12, 6.168, 10.917], [4.442, 6.298, 22.662], [0.836, 6.287, 18.984], [4.841, 6.139, 17.432], [5.881, 9.801, 21.136], [9.395, 2.731, 16.529], [8.677, 2.784, 18.744], [0.924, 7.978, 16.956], [7.402, 1.155, 18.517], [2.239, 8.086, 18.577], [7.53, 2.206, 16.577], [6.099, 2.85, 18.992], [6.139, 6.261, 19.012], [2.0, 6.3, 22.611], [0.63, 2.8, 21.13], [9.693, 9.8, 22.662], [4.766, 1.051, 20.844], [4.048, 9.899, 15.347], [5.232, 2.807, 17.063], [9.126, 4.674, 16.966], [10.015, 8.05, 20.848], [4.859, 9.572, 17.296], [4.767, 8.049, 20.849], [1.334, 0.979, 13.99], [10.016, 4.551, 20.846], [10.151, 9.707, 16.97], [2.0, 2.8, 22.604], [6.07, 7.917, 17.058], [8.546, 4.548, 22.239], [5.884, 2.8, 21.14], [7.613, 4.526, 18.545], [9.693, 6.299, 22.662], [7.507, 8.081, 18.483], [3.34, 9.818, 18.598], [4.766, 4.548, 20.848], [2.042, 1.047, 20.648], [5.725, 0.844, 17.288], [0.632, 6.3, 21.136], [2.0, 9.803, 22.609], [3.294, 4.547, 22.236], [7.251, 2.802, 22.618], [7.294, 4.545, 20.655], [3.922, 4.207, 17.796], [2.194, 4.642, 18.586], [10.069, 6.381, 17.372], [7.294, 1.055, 20.655], [1.29, 2.875, 18.963], [7.293, 8.049, 20.654], [4.441, 9.799, 22.66], [3.294, 1.048, 22.234], [8.918, 7.95, 16.898], [5.88, 6.298, 21.138], [3.381, 6.376, 18.865], [3.295, 8.048, 22.238], [7.251, 9.803, 22.609], [6.144, 9.649, 19.031], [2.044, 4.551, 20.65], [0.776, 9.695, 18.938], [8.546, 8.049, 22.238], [9.694, 2.798, 22.659], [10.015, 1.049, 20.844], [9.605, 10.343, 15.099], [1.436, 5.168, 16.662], [4.442, 2.797, 22.662], [1.687, 10.258, 16.349], [8.539, 9.994, 18.244], [1.833, 0.972, 18.353], [7.251, 6.301, 22.611], [6.272, 4.658, 16.956], [8.66, 6.331, 18.828], [2.043, 8.049, 20.654], [0.631, 9.8, 21.134], [8.547, 1.049, 22.239], [3.049, 1.069, 15.264], [2.405, 8.576, 15.464], [4.189, 3.959, 14.004], [0.009, 1.254, 17.356], [1.967, 7.504, 11.989], [3.907, 5.495, 15.43], [2.156, 4.26, 14.193], [10.068, 3.052, 14.714], [4.645, 2.565, 15.148], [0.896, 2.878, 13.319]]}, "run_times": ["melt and quench of 2 cells with the learned potential PET-MAD, 64 runs (154 atoms): 1,883 to 4,346 s each on 4 vCPUs (AMD EPYC, Intel Xeon).", "r²SCAN relaxation, 128 runs (154 atoms): 101 to 874 s each on 16 vCPUs (AMD EPYC, Intel Xeon).", "HSE06 single point, 4 runs (154 atoms): 328 to 434 s each on 16 vCPUs (AMD EPYC)."]}